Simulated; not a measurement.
{"formula": "Ca2Pt4AlSn3", "space_group": "P-4m2", "property": "relaxed structure and formation energy", "method": {"name": "r²SCAN", "program": "our DFT code", "known_error": "On alloys and other crystals with few anions or none in our tests, it missed measured formation enthalpies by 0.05 eV per atom and volumes by 1.5% on average. Its competing phases and elements may have used any of our builds. Put on one zero, their energies agreed within 0.13 meV per atom in nine of ten, but about one magnetic run in fifty ended in another state."}, "notes": ["A learned potential took the relaxation's first steps, and DFT finished it. No distortion of lower symmetry was looked for, except any that an order of spins or orbitals brings, so the crystal may be unstable against one.", "The values with spin–orbit coupling rest on a further run, with no atom moved. All the others leave it out. In our tests on six compounds, our DFT code and VASP differed by 0.01 eV per atom on average in the coupling's effect on the formation energy.", "The hull is built from a list of measured and predicted phases of these elements, in the same method. Most of those were relaxed by a learned potential and then loosely by DFT, which in a few left the potential's cell as it was.", "In our tests the cohesive energies of 22 transition metals missed by 0.4 eV per atom on average, and a compound carries its elements' errors in proportion.", "The states at the Fermi level are averaged over about 0.1 eV.", "A label such as Pt1 counts that element's sites, in the structure's order.", "The formation energy is relative to fcc Ca, fcc Pt, fcc Al and grey Sn.", "Our list of phases has no other structure of this formula, so none was compared.", "r²SCAN puts grey tin, the reference for Sn, about 0.1 eV per atom too far below white tin, the metal (against the real difference in Mehl et al., arXiv:2010.07168). So a metal's formation energy can be about 0.1 eV too high for each Sn atom, as our fit to measured intermetallics also finds, with a wide scatter. That changes its energy above the hull only where elemental Sn is a competing phase."], "structure": {"cell": {"a": 4.406, "c": 11.004}, "sites": [["Ca", "2g", 0, 0.5, 0.2518], ["Pt", "1a", 0, 0, 0], ["Pt", "1b", 0.5, 0.5, 0], ["Pt", "2g", 0, 0.5, 0.6281], ["Al", "1c", 0.5, 0.5, 0.5], ["Sn", "1d", 0, 0, 0.5], ["Sn", "2g", 0, 0.5, 0.8654]], "relaxed_in": "r²SCAN", "before_relaxation": {"source": "a calculated one from the Alexandria database", "space_group": "P-4m2", "cell": {"a": 4.375, "c": 11.338}, "sites": [["Ca", "2g", 0, 0.5, 0.2544], ["Pt", "1a", 0, 0, 0], ["Pt", "1b", 0.5, 0.5, 0], ["Pt", "2g", 0, 0.5, 0.6302], ["Al", "1c", 0.5, 0.5, 0.5], ["Sn", "1d", 0, 0, 0.5], ["Sn", "2g", 0, 0.5, 0.863]]}}, "values": {"formation_energy_eV_per_atom": -0.85, "energy_above_hull_meV_per_atom": 93, "cohesive_energy_eV_per_atom": 4.88, "band_gap_eV": 0.0, "states_at_fermi_level_per_eV_per_atom": 0.47, "unenhanced_sommerfeld_coefficient_mJ_per_K2_per_mol_of_atoms": 1.1, "density_g_per_cm3": 9.67, "volume_Å3_per_atom": 21.36, "magnetic_order": "none", "formation_energy_with_spin_orbit_eV_per_atom": -0.826, "band_gap_with_spin_orbit_eV": 0.0, "states_at_fermi_level_with_spin_orbit_per_eV_per_atom": 0.49, "dimensions_of_bonding": 3, "is_polar": false, "nearest_neighbours_Å": {"Pt–Sn": 2.61, "Pt–Al": 2.62, "Ca–Sn": 3.37}, "neighbours": {"Ca": "6 Sn (4 at 3.37 and 2 at 3.51 Å), 8 Pt (4 at 3.38 and 4 at 3.54 Å) and 2 Al at 3.51 Å", "Pt1 and Pt2": "4 Sn at 2.65 Å, 4 Pt at 3.12 Å and 4 Ca at 3.54 Å", "Pt3": "3 Sn (1 at 2.61 and 2 at 2.62 Å), 2 Al at 2.62 Å and 4 Ca at 3.38 Å", "Al": "4 Pt at 2.62 Å, 4 Sn at 3.12 Å and 4 Ca at 3.51 Å [distorted cuboctahedron]", "Sn1": "4 Pt at 2.62 Å, 4 Al at 3.12 Å and 4 Ca at 3.51 Å [distorted cuboctahedron]", "Sn2": "5 Pt (1 at 2.61 and 4 at 2.65 Å) and 4 Ca at 3.37 Å"}, "lowest_mixture_of_other_formulas": [{"formula": "CaPtSn", "space_group": "Pnma", "share_of_atoms": 0.6, "formation_energy_eV_per_atom": -1.0, "structure_is_from": "the Materials Project"}, {"formula": "PtAl", "space_group": "P2_13", "share_of_atoms": 0.2, "formation_energy_eV_per_atom": -1.11, "structure_is_from": "the Materials Project"}, {"formula": "PtSn", "space_group": "P6_3/mmc", "share_of_atoms": 0.2, "formation_energy_eV_per_atom": -0.607, "structure_is_from": "the Materials Project"}], "energy_above_that_mixture_meV_per_atom": 93}, "notes_on_the_results": {"notes": ["No lower state came from starting with parallel or opposed spins."]}, "run_times": {"relaxation_and_ground_state": ["The learned potential PET-MAD, first guess at the structure, which DFT may not use (10 atoms): 10 s on 4 vCPUs (AMD EPYC).", "Our DFT code, r²SCAN single point, 8 runs: from 15 s (10 atoms, 144 k-points, light settings) to 86 s (20 atoms, 72 k-points, spin-polarised, light settings) on 4 vCPUs (Intel Xeon), summing to 4.9 min.", "Our DFT code, r²SCAN single point, 2 runs (20 atoms, 72 k-points, spin-polarised, light settings): 32 to 45 s each on 16 vCPUs.", "Our DFT code, r²SCAN relaxation, 2 runs (10 atoms): 19 s (384 k-points, 5 steps) and 20 s (196 k-points, 7 steps) on 16 vCPUs (Intel Xeon).", "Our DFT code, r²SCAN single point with band energies (10 atoms, 200 k-points, bands at 121 k-points): 26 s on 16 vCPUs (Intel Xeon).", "Our DFT code, r²SCAN single point with density of states (10 atoms, 147 k-points, 1,176-point k-mesh for the density of states): 24 s on 16 vCPUs (Intel Xeon).", "Our DFT code, r²SCAN+SOC single point with density of states (10 atoms, 147 k-points, 1,176-point k-mesh for the density of states): 48 s on 16 vCPUs (Intel Xeon).", "Together these used 77 vCPU-minutes."]}}